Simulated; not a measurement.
{"formula": "BaMnSe2", "space_group": "P2_1/c", "property": "electric field gradients and quadrupole couplings", "method": {"name": "r²SCAN+rVV10", "program": "dft", "known_error": "In our tests on 74 crystals, none a known magnet or with a U, 83 quadrupole couplings lay typically 10% from the measured ones, but small ones can be far off, and in four salts with nearly degenerate d orbitals Fe's Mössbauer splittings were mostly 1.6 to 3 times too large."}, "notes": ["The gradients are for atoms at rest. Vzz is the tensor's principal value of largest size. A coupling is the size of eQVzz/h, for the isotope's tabulated quadrupole moment Q (Stone, IAEA, INDC(NDS)-0833, 2021). A site's number counts its element's sites in the structure's order.", "The gradients are those of the magnetic state, whose order, uneven filling of the orbitals or slight distortion can give a site a gradient or an asymmetry that the structure's symmetry forbids. Where it makes a site's atoms differ, the largest is given. An NQR line leaves out the hyperfine field of that order, which would split it.", "The remaining notes are on the crystal's structure and ground state.", "Without a U, the gap in r²SCAN+rVV10 of a compound with moments on an open d shell can be several times too narrow.", "r²SCAN+rVV10 can choose the wrong magnetic order, or give one to a crystal that really has none."], "caution": "Some of these results are doubtful; see the notes after them.", "values": {"sites": {"Ba": {"Vzz_1e21_V_per_m2": 4.7, "asymmetry": 0.36, "isotope": "137Ba", "quadrupole_coupling_size_MHz": 26.8, "highest_NQR_line_MHz": 13.7}, "Mn": {"Vzz_1e21_V_per_m2": 3.48, "asymmetry": 0.88, "Vzz_axis": "at 88° to its shortest bond (to Se)", "isotope": "55Mn", "quadrupole_coupling_size_MHz": 27.7, "highest_NQR_line_MHz": 7.48}, "Se1": {"Vzz_1e21_V_per_m2": 7.32, "asymmetry": 0.47}, "Se2": {"Vzz_1e21_V_per_m2": -4.79, "asymmetry": 0.94}}}, "structure": {"cell": {"a": 7.97, "b": 7.75, "c": 8.076, "beta": 97.3}, "sites": [["Ba", "4e", 0.1549, 0.0706, 0.2726], ["Mn", "4e", 0.4005, 0.6775, 0.1094], ["Se", "4e", 0.1064, 0.7423, 0.513], ["Se", "4e", 0.4405, 0.1528, 0.653]], "relaxed_in": "r²SCAN+rVV10", "starting_structure": "a calculated one from the Alexandria database"}, "ground_state": {"method": "r²SCAN+rVV10", "program": "dft", "energy_above_hull_meV_per_atom": 88, "magnetic_order": "antiferromagnetic"}, "notes_on_the_results": {"notes": ["By Löwdin's projections, Mn's d orbitals hold 5.37 electrons, and dxy + dx²−y² − (dxz + dyz)/2 − dz² is +0.04, with z along the axis of Vzz. These counts move charge from anions to cations, so they compare only between sites with like neighbours, and to about 0.03 electron. A positive imbalance makes Vzz more positive, but uneven p orbitals, which aren't counted, often outweigh it.", "Where the asymmetry is near 1, Vzz's sign and axis say little."]}, "run_times": {"this_property": ["r²SCAN+rVV10 single point with electric field gradients (32 atoms, 40 k-points, spin-polarised): 79 s on 16 vCPUs (AMD EPYC).", "r²SCAN+rVV10 single point (32 atoms, 40 k-points, spin-polarised): 4.7 min on 16 vCPUs (Intel Xeon).", "Together these used 95 vCPU-minutes."]}}